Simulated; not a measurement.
{"formula": "HfCoIrAl", "space_group": "F-43m", "property": "relaxed structure and formation energy", "method": {"name": "r²SCAN", "program": "dft", "known_error": "On magnetic metals in our tests, it missed measured formation enthalpies by 0.08 eV per atom and volumes by 2% on average. Its competing phases and elements may have used any of our builds. Put on one zero, their energies agreed within 0.13 meV per atom in nine of ten, but about one magnetic run in fifty ended in another state."}, "notes": ["A learned potential took the relaxation's first steps, and DFT finished it. No distortion of lower symmetry was looked for, except any that an order of spins or orbitals brings, so the crystal may be unstable against one.", "The values with spin–orbit coupling rest on a further run, with no atom moved and the spins started along c. All the others leave it out.", "The hull is built from a list of measured and predicted phases of these elements, in the same method. Most of those were relaxed by a learned potential and then loosely by DFT, which in a few left the potential's cell as it was.", "In our tests the cohesive energies of 22 transition metals missed by 0.4 eV per atom on average, and a compound carries its elements' errors in proportion.", "The states at the Fermi level are averaged over about 0.1 eV.", "Our list of phases has no other structure of this formula, so none was compared.", "r²SCAN puts the magnetic metals Cr, Fe and Co too low in energy beside many of their compounds, so one that has been made can seem unstable, most of all where that element is among its competing phases. In our tests, the formation energies of CoSb, Co₂P, Zr₂Co, HfCo₂, FeGe, FeSi and Cr₃Si lay about 0.1 to 0.2 eV per atom above measured ones, but those of Pt's alloys with Cr or Fe (CrPt₃, FePt, FePt₃ and Fe₃Pt) lay about as far below.", "r²SCAN can give a metal moments that are too large, or that the real one lacks, and can choose the wrong order."], "structure": {"cell": {"a": 6.19}, "sites": [["Hf", "4a", 0, 0, 0], ["Co", "4c", 0.25, 0.25, 0.25], ["Ir", "4d", 0.75, 0.75, 0.75], ["Al", "4b", 0.5, 0.5, 0.5]], "relaxed_in": "r²SCAN", "before_relaxation": {"source": "a calculated one from the Open Quantum Materials Database", "space_group": "F-43m", "cell": {"a": 6.202}, "sites": [["Hf", "4a", 0, 0, 0], ["Co", "4c", 0.25, 0.25, 0.25], ["Ir", "4d", 0.75, 0.75, 0.75], ["Al", "4b", 0.5, 0.5, 0.5]]}}, "values": {"formation_energy_eV_per_atom": -0.865, "energy_above_hull_meV_per_atom": 0, "cohesive_energy_eV_per_atom": 6.32, "band_gap_eV": 0.0, "states_at_fermi_level_per_eV_per_atom": 0.27, "unenhanced_sommerfeld_coefficient_mJ_per_K2_per_mol_of_atoms": 0.63, "density_g_per_cm3": 12.79, "volume_Å3_per_atom": 14.82, "magnetic_order": "antiferromagnetic", "kind_of_order_is_decided_in_this_method": true, "net_moment_μB_per_formula_unit": 0.0, "formation_energy_with_spin_orbit_eV_per_atom": -0.866, "band_gap_with_spin_orbit_eV": 0.0, "states_at_fermi_level_with_spin_orbit_per_eV_per_atom": 0.26, "dimensions_of_bonding": 3, "is_polar": false, "nearest_neighbours_Å": {"Co–Al": 2.68, "Hf–Co": 2.68, "Hf–Ir": 2.68}, "neighbours": {"Hf": "4 Co at 2.68 Å, 4 Ir at 2.68 Å and 6 Al at 3.09 Å", "Co": "4 Al at 2.68 Å, 4 Hf at 2.68 Å and 6 Ir at 3.09 Å", "Ir": "4 Hf at 2.68 Å, 4 Al at 2.68 Å and 6 Co at 3.09 Å", "Al": "4 Co at 2.68 Å, 4 Ir at 2.68 Å and 6 Hf at 3.09 Å"}, "lowest_mixture_of_other_formulas": [{"formula": "Co2HfAl", "space_group": "Fm-3m", "share_of_atoms": 0.5, "formation_energy_eV_per_atom": -0.554, "structure_is_from": "the Materials Project"}, {"formula": "Ir2HfAl", "space_group": "I4/mmm", "share_of_atoms": 0.5, "formation_energy_eV_per_atom": -1.067, "structure_is_from": "OQMD"}], "energy_above_that_mixture_meV_per_atom": -55}, "notes_on_the_results": {"notes": ["The formation energy is relative to hcp Hf, ferromagnetic fcc Co (lower in r²SCAN than its usual form), fcc Ir and fcc Al.", "The relaxed crystal is itself among the listed phases, one from OQMD.", "Its electrons could fill whole bands, but these overlap the next by at least 1.50 eV."]}, "run_times": {"relaxation_and_ground_state": ["The learned potential PET-OMat, first guess at the structure, which DFT may not use (4 atoms): 7 s on 4 vCPUs (AMD EPYC).", "r²SCAN single point, 5 runs: from 5 s (4 atoms, 8×8×8 k-mesh, light settings) to 29 s (16 atoms, 128 k-points, spin-polarised, light settings) on 4 vCPUs (AMD EPYC), summing to 61 s.", "r²SCAN single point (8 atoms, 2,048 k-points, spin-polarised): 22 s on 16 vCPUs (AMD EPYC).", "r²SCAN relaxation (4 atoms, 9×9×9 k-mesh, spin-polarised, 5 steps): 11 s on 4 vCPUs (AMD EPYC).", "r²SCAN relaxation, 2 runs (4 atoms, spin-polarised, 4 steps): 11 s (15×15×15 k-mesh) and 12 s (16×16×16 k-mesh) on 16 vCPUs (AMD EPYC).", "r²SCAN single point (8 atoms, 256 k-points, spin-polarised, light settings): 13 s on 4 vCPUs (AMD EPYC).", "r²SCAN single point with band energies (8 atoms, 2,048 k-points, bands at 186 k-points, spin-polarised): 34 s on 16 vCPUs (AMD EPYC).", "r²SCAN single point with density of states (8 atoms, 245 k-points, 1,960-point k-mesh for the density of states, spin-polarised): 14 s on 16 vCPUs (AMD EPYC).", "r²SCAN+SOC single point with density of states (8 atoms, 245 k-points, 1,960-point k-mesh for the density of states): 30 s on 16 vCPUs (AMD EPYC).", "Together these used 39 vCPU-minutes."]}}